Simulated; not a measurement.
{"formula": "Zn2Te3O8", "space_group": "C2/c", "property": "the electronic and static permittivities, Born charges and optical vibrations at Γ", "method": {"name": "the dielectric response, starting from the crystal as relaxed in BLYP", "program": "our DFT code", "run_in": "BLYP", "as_run": ["Our DFT code calculated the response to a field and the vibrations at Γ by perturbation theory in BLYP, for the relaxed crystal."], "by_quantity": ["birefringence: BLYP, of the electrons alone, at long wavelengths; in size", "refractive index: BLYP, of the electrons alone, at long wavelengths"], "in_general": "Perturbation theory gives the electronic permittivity and, except in most magnets, the Born charges. Where it can't take the ground state's functional, another stands in. Harmonic vibrations give the ions' part. Against measurements, r²SCAN's electronic permittivity was typically 5% off (HSE06's 2%), at worst 31% high or 66% low, and the top frequency 3%. Across 120 crystals, r²SCAN's static permittivity was typically 4% off below 20, and 21% above. Our DFT code gives the electrons' response and force constants. A repeat uses VASP. Our own scripts take slopes where runs give only forces or Berry phases, impose symmetry and sum rules, find the modes, and apply Gonze and Lee's formulas."}, "notes": ["Our DFT code calculated the response to a field and the vibrations at Γ by perturbation theory in BLYP, for the relaxed crystal."], "values": {"electronic_permittivity": 3.76, "static_permittivity": 13.6, "refractive_index": 1.938, "birefringence": 0.335, "lowest_optical_vibration_at_Γ_in_cm⁻¹": 27, "highest_vibration_at_Γ_without_the_longitudinal_shift_in_cm⁻¹": 720, "highest_vibration_at_Γ_with_the_longitudinal_shift_in_cm⁻¹": 733}, "structure": {"cell": {"a": 14.537, "b": 5.178, "c": 12.783, "beta": 101.3}, "sites": [["Zn", "8f", 0.212, 0.2574, 0.3303], ["Te", "4e", 0, 0.9705, 0.25], ["Te", "8f", 0.1473, 0.2369, 0.0614], ["O", "8f", 0.081, 0.1913, 0.345], ["O", "8f", 0.0972, 0.0216, 0.6434], ["O", "8f", 0.2091, 0.4368, 0.1832], ["O", "8f", 0.2491, 0.5162, 0.4474]], "relaxed_in": "BLYP", "starting_structure": "a measured one from the Crystallography Open Database"}, "notes_on_the_results": {"notes": ["Electronic permittivity ε∞, with the ions held: 3.26 along b, and from 3.43 to 4.58 in the plane of a and c, with a mean of 3.76. Well below the gap and above the vibrations, the mean gives a refractive index of 1.938, and the birefringence is 0.335. Light that passes straight through the layers has indices of 1.805 and 2.027, which differ by 0.222.", "Born charges in e, as means over directions, with their range over an element's sites: Zn +2.31, Te +3.30 to +3.80, O −2.19 to −1.65.", "Static permittivity, with the ions free and the cell held: 6.63 along b, and from 9.15 to 25.1 in the plane of a and c, with a mean of 13.6. For a field straight across the layers it is 12.9. Of the 9.88 that the ions add to the mean, 1.38 comes from the vibration at 83 cm⁻¹ (kinetic energy 43% O, 30% Te and 27% Zn), 1.35 from that at 138 cm⁻¹ (44% O, 37% Te and 18% Zn) and 1.10 from that at 116 cm⁻¹ (53% Te, 30% Zn and 17% O). The lowest vibration that adds 0.1 or more is at 56 cm⁻¹ (68% Te, 19% O and 13% Zn), and adds 0.14. The polar vibrations' mean frequency, weighted by what each adds and taken over inverse squares, is 126 cm⁻¹.", "Optical vibrations at Γ, without the longitudinal shift, run from 27 to 720 cm⁻¹, and number 75. The lowest one's kinetic energy is 65% Te, 20% O and 15% Zn, and the highest one's 93% O. With the field that a long polar wave brings, the highest frequency in any direction is 733 cm⁻¹."]}, "run_times": {"this_calculation": ["Our DFT code, BLYP DFPT Γ-point phonons, permittivity and Born charges with their ground state (26 atoms, 24 k-points, 24-point k-mesh for the density and further k-points of its own for the field's response): 58 s on 16 vCPUs (AMD EPYC)."]}}